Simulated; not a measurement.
{"formula": "Ca8In2Si", "space_group": "Immm", "property": "electric field gradients and quadrupole couplings", "method": {"name": "r²SCAN", "program": "dft", "known_error": "These runs use the DFT code's usual PAW data, as the ground state did."}, "notes": ["The gradients are for atoms at rest. Vzz is the tensor's principal value of largest size. A coupling is the size of eQVzz/h, for the isotope's tabulated quadrupole moment Q (Stone, IAEA, INDC(NDS)-0833, 2021). A site's number counts its element's sites in the structure's order.", "Spin–orbit coupling is left out, which can move the gradients at and beside In. In our tests it moved some heavy elements' by next to nothing, and Bi's in Bi₂Se₃ by over half.", "The gradients are those of the magnetic state, whose order, uneven filling of the orbitals or slight distortion can give a site a gradient or an asymmetry that the structure's symmetry forbids. Where it makes a site's atoms differ, the largest is given. An NQR line leaves out the hyperfine field of that order, which would split it."], "caution": "Some of these results are doubtful; see the notes after them.", "values": {"sites": {"Ca1": {"Vzz_1e21_V_per_m2": -1.1, "asymmetry": 0.04, "isotope": "43Ca", "quadrupole_coupling_size_MHz": 1.08, "highest_NQR_line_MHz": 0.231}, "Ca2": {"Vzz_1e21_V_per_m2": -0.2, "asymmetry": 0.25, "isotope": "43Ca", "quadrupole_coupling_size_MHz": 0.202, "highest_NQR_line_MHz": 0.043}, "Ca3": {"Vzz_1e21_V_per_m2": 2.03, "asymmetry": 0.98, "isotope": "43Ca", "quadrupole_coupling_size_MHz": 2.01, "highest_NQR_line_MHz": 0.386}, "In": {"Vzz_1e21_V_per_m2": -8.17, "asymmetry": 0.22, "Vzz_axis": "along a", "isotope": "115In", "quadrupole_coupling_size_MHz": 152, "highest_NQR_line_MHz": 25.3}, "Si": {"Vzz_1e21_V_per_m2": -3.05, "asymmetry": 0.88}}}, "structure": {"cell": {"a": 5.491, "b": 7.391, "c": 17.096}, "sites": [["Ca", "4g", 0, 0.2481, 0], ["Ca", "4i", 0, 0, 0.1981], ["Ca", "8l", 0, 0.2383, 0.3675], ["In", "4j", 0.5, 0, 0.3193], ["Si", "2b", 0, 0.5, 0.5]], "relaxed_in": "r²SCAN", "starting_structure": "a calculated one from the Alexandria database"}, "ground_state": {"method": "r²SCAN", "program": "dft", "energy_above_hull_meV_per_atom": 78, "magnetic_order": "ferromagnetic", "kind_of_order_is_decided_in_this_method": false}, "notes_on_the_results": {"notes": ["At Ca1, Ca2, Ca3 and Si, a coarser mesh of k-points may change the gradient by up to a quarter, or by 0.04 × 10²¹ V/m² where it is small.", "Where the asymmetry is near 1, Vzz's sign and axis say little.", "The remaining notes are on the crystal's structure and ground state.", "The magnetic order is undecided, since a rougher run with opposed spins, which are slight within the atomic spheres, ended near or below parallel spins and wasn't followed up. DFT often gives a metal weak moments that the real one lacks, so this one's may not be real."]}, "run_times": {"this_property": ["r²SCAN single point with electric field gradients (11 atoms, 560 k-points, spin-polarised): 61 s on 16 vCPUs (Intel Xeon).", "r²SCAN single point with electric field gradients on a coarser k-mesh as a check (11 atoms, 243 k-points, spin-polarised): 86 s on 4 vCPUs (Intel Xeon).", "Together these used 22 vCPU-minutes."]}}